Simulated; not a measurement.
{"formula": "TiPt3Ga", "space_group": "C2/c", "property": "plasma frequency and Fermi velocity", "method": {"name": "r²SCAN", "program": "The DFT code and BoltzTraP2 26.3.1", "known_error": "In our tests on 28 metals, its plasma frequencies missed the measured ones by 13% in the median and were mostly too high, most of all in the magnets Fe and FeSn, at 1.7 and 2.6 times the measured."}, "notes": ["BoltzTraP2 interpolated the bands from 453 irreducible k-points. The sums over the Fermi surface are at 300 K, without spin–orbit coupling. The plasma frequency is Drude's, unscreened. All electrons are taken to have one mean free path λ, which isn't calculated. Correlations that make electrons heavier are left out."], "values": {"plasma_frequency_eV": 3.5, "rms_fermi_velocity_1e5_m_per_s": 4.31, "resistivity_times_mean_free_path_1e-16_ohm_m2": 18.7, "lowest_plasma_frequency_eV": 2.45, "highest_plasma_frequency_eV": 4.54, "resistivity_times_mean_free_path_along_best_axis_1e-16_ohm_m2": 11.5, "resistivity_times_mean_free_path_along_worst_axis_1e-16_ohm_m2": 33.7}, "structure": {"cell": {"a": 4.635, "b": 14.511, "c": 4.633, "beta": 105.19}, "sites": [["Ti", "4e", 0, 0.1456, 0.25], ["Pt", "4e", 0, 0.5596, 0.25], ["Pt", "4e", 0, 0.7507, 0.25], ["Pt", "4e", 0, 0.9442, 0.25], ["Ga", "4e", 0, 0.3564, 0.25]], "relaxed_in": "r²SCAN", "starting_structure": "a calculated one from the Alexandria database"}, "ground_state": {"method": "r²SCAN", "program": "dft", "energy_above_hull_meV_per_atom": 37, "magnetic_order": "none"}, "notes_on_the_results": {"notes": ["The plasma frequency is 4.54 eV at 7° from [10−1], 3.17 at 7° from [101] and 2.45 along b, with a root mean square of 3.50. On their own k-mesh, these sums have 0.38 states per eV and atom at the Fermi level.", "The resistivity times λ is 11.5 × 10⁻¹⁶ Ω m² at 9° from [10−1], 22.7 at 9° from [101] and 33.7 along b, with a harmonic mean of 18.7."]}, "run_times": {"this_property": ["r²SCAN single point with band energies, 3 runs (10 atoms, 336 k-points): from 10 s (bands at 164 k-points) to 18 s (bands at 320 k-points) on 16 vCPUs (AMD EPYC), summing to 46 s.", "BoltzTraP2, band interpolation and Boltzmann transport, 2 runs (10 atoms, 5 bands): 5 s (453 irreducible k-points) and 6 s (164 irreducible k-points) on 4 vCPUs (Intel Xeon).", "Together these used 13 vCPU-minutes."]}}